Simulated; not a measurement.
{"formula": "Rb2Sb4O11", "space_group": "C2/m", "property": "relaxed structure and formation energy", "method": {"name": "r²SCAN", "program": "dft", "known_error": "On oxides and halides in our tests, it missed measured formation enthalpies by 0.07 eV per atom and volumes by 1% on average. Its competing phases and elements may have used any of our builds. Put on one zero, their energies agreed within 0.13 meV per atom in nine of ten, but about one magnetic run in fifty ended in another state."}, "notes": ["A learned potential took the relaxation's first steps, and DFT finished it. No distortion of lower symmetry was looked for, except any that an order of spins or orbitals brings, so the crystal may be unstable against one.", "The values with spin–orbit coupling rest on a further run, with no atom moved. All the others leave it out.", "The hull is built from a list of measured and predicted phases of these elements, in the same method. Most of those were relaxed by a learned potential and then loosely by DFT, which in a few left the potential's cell as it was.", "A label such as Rb1 counts that element's sites, in the structure's order.", "The formation energy is relative to bcc Rb, rhombohedral Sb and O₂ molecules.", "Our list of phases has no other structure of this formula, so none was compared.", "The gap in r²SCAN is typically 20 to 30% too narrow, by our tests."], "values": {"formation_energy_eV_per_atom": -1.681, "energy_above_hull_meV_per_atom": 0, "cohesive_energy_eV_per_atom": 4.21, "band_gap_eV": 2.81, "gap_is_direct": false, "least_direct_gap_eV": 2.84, "density_g_per_cm3": 5.15, "volume_Å3_per_atom": 15.82, "magnetic_order": "none", "formation_energy_with_spin_orbit_eV_per_atom": -1.671, "band_gap_with_spin_orbit_eV": 2.81, "least_direct_gap_with_spin_orbit_eV": 2.85, "dimensions_of_bonding": 3, "is_polar": false, "nearest_neighbours_Å": {"Sb–O": 1.92, "Rb–O": 2.95}, "neighbours": {"Rb1": "9 O at 3.00 to 3.35 Å [2 more O at 3.86 Å]", "Rb2": "10 O at 2.95 to 3.48 Å [1 more O at 3.83 Å]", "Sb1, Sb2 and Sb3": "6 O at 1.92 to 2.13 Å [SbO₆ octahedron, uneven bonds, angles 75 to 101°]", "O1, O6 and O8": "2 Sb at 1.98 to 2.01 Å (99 to 103° apart) and 2 Rb at 2.96 to 3.23 Å", "O2": "2 Sb at 1.94 Å (145° apart) and 2 Rb at 3.00 and 3.07 Å", "O3": "3 Sb (1 at 2.01 and 2 at 2.03 Å)", "O4": "2 Sb at 1.92 and 1.96 Å (129° apart) and 1 Rb at 2.95 Å", "O5": "3 Sb (1 at 1.99, 1 at 2.10 and 1 at 2.13 Å)", "O7": "2 Sb at 1.95 and 1.97 Å (134° apart) and 3 Rb (1 at 3.35, 1 at 3.47 and 1 at 3.48 Å)"}, "shortest_distances_of_other_pairs_Å": {"Sb–Sb": 3.02, "Rb–Rb": 3.59, "Rb–Sb": 3.85}, "lowest_mixture_of_other_formulas": [{"formula": "Rb3Sb5O14", "space_group": "Pbam", "share_of_atoms": 0.776, "formation_energy_eV_per_atom": -1.694}, {"formula": "RbSb5O13", "space_group": "Cmcm", "share_of_atoms": 0.224, "formation_energy_eV_per_atom": -1.56, "structure_is_by_analogy": true}], "energy_above_that_mixture_meV_per_atom": -17}, "measured": ["Measured at 120 K: a = 19.505 Å, b = 7.568 Å, c = 7.211 Å and β = 95.20° (Acta Crystallographica E, 2009; COD 2222175). The relaxed volume is 1.5% larger. In the measured cell, the relaxed fractional coordinates put every atom within 0.03 Å of its measured place.", "Measured: volume 15.59 Å³/atom (120 K, diffraction)."], "structure": {"cell": {"a": 19.616, "b": 7.604, "c": 7.243, "beta": 95.33}, "sites": [["Rb", "4i", 0.0092, 0, 0.2558], ["Rb", "4i", 0.2359, 0, 0.0075], ["Sb", "4i", 0.4243, 0, 0.383], ["Sb", "4i", 0.4284, 0, 0.9016], ["Sb", "8j", 0.1745, 0.2431, 0.4366], ["O", "4g", 0, 0.3295, 0], ["O", "4i", 0.1609, 0, 0.3608], ["O", "4i", 0.3333, 0, 0.4902], ["O", "4i", 0.3832, 0, 0.1322], ["O", "4i", 0.4768, 0, 0.6547], ["O", "8j", 0.0888, 0.2462, 0.5699], ["O", "8j", 0.1285, 0.3032, 0.1913], ["O", "8j", 0.2366, 0.213, 0.6663]], "relaxed_in": "r²SCAN", "before_relaxation": {"source": "a measured one from the Crystallography Open Database", "space_group": "C2/m", "cell": {"a": 19.505, "b": 7.568, "c": 7.211, "beta": 95.2}, "sites": [["Rb", "4i", 0.0081, 0, 0.2548], ["Rb", "4i", 0.2347, 0, 0.006], ["Sb", "4i", 0.4243, 0, 0.3825], ["Sb", "4i", 0.4282, 0, 0.9018], ["Sb", "8j", 0.1744, 0.2429, 0.4361], ["O", "4g", 0, 0.3296, 0], ["O", "4i", 0.1608, 0, 0.3608], ["O", "4i", 0.3339, 0, 0.491], ["O", "4i", 0.3831, 0, 0.1331], ["O", "4i", 0.4765, 0, 0.6548], ["O", "8j", 0.0888, 0.2463, 0.5704], ["O", "8j", 0.1285, 0.3029, 0.1913], ["O", "8j", 0.2364, 0.2127, 0.6665]]}}, "notes_on_the_results": {"notes": ["Through its 6 O, Sb1 shares edges with 3 Sb, and corners with 3 Sb (Sb–O–Sb 125 to 130°). Through its 6 O, Sb2 shares an edge with 1 Sb, and corners with 5 Sb (Sb–O–Sb 125 to 134°). Through its 6 O, Sb3 shares edges with 2 Sb, and corners with 3 Sb (Sb–O–Sb 134 to 148°). That count leaves out Rb.", "The relaxed crystal is itself among the listed phases, one from the Materials Project, and the Materials Project or the COD lists a sample in its space group.", "No moments survive from a start with parallel spins.", "The band gap is indirect, from a point near k = (0.9, 0.35, −0.49) to Γ. The least direct gap lies at Γ. Here k is in the reciprocal axes of the conventional cell."]}, "run_times": {"relaxation_and_ground_state": ["The learned potential PET-MAD, first guess at the structure, which DFT may not use (34 atoms): 16 s on 4 vCPUs (Intel Xeon).", "r²SCAN single point, 2 runs (34 atoms): 23 s (24 k-points, spin-polarised) and 64 s (75 k-points) on 4 vCPUs.", "r²SCAN relaxation (34 atoms, 24 k-points, 5 steps): 26 s on 4 vCPUs (Intel Xeon 6975P-C).", "r²SCAN single point with band energies, 2 runs (34 atoms, 24 k-points): 13 s (bands at 22 k-points) and 20 s (bands at 65 k-points) on 16 vCPUs (AMD EPYC).", "r²SCAN single point (34 atoms, 15 k-points): 12 s on 4 vCPUs (AMD EPYC).", "r²SCAN+SOC single point with band energies (34 atoms, 15 k-points, bands at 11 k-points): 29 s on 16 vCPUs (AMD EPYC).", "Together these used 26 vCPU-minutes."]}}